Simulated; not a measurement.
{"formula": "Sr2Nb2O7", "space_group": "Cmc2_1", "property": "spin–orbit splittings at the band edges", "method": {"name": "r²SCAN with spin–orbit coupling", "program": "dft", "known_error": "In our tests on 11 semiconductors with no atom heavier than tellurium, r²SCAN's split-off energies were typically 5% under the measured ones (in Carrier and Wei, arXiv:cond-mat/0403409), while its gaps are usually too narrow, and its spin splittings have had only one test against measurement (Sakano et al., arXiv:1205.3005)."}, "notes": ["The bands, and so the gap, were made self-consistent with spin–orbit coupling, with no atom moved.", "Coordinates of k are in the reciprocal axes of the conventional cell.", "The remaining notes are on the crystal's structure and ground state.", "In a wide-gap oxide of Ti, V, Nb, Ta, Mo or W, the gap in r²SCAN is typically 0 to 15% below the measured edge of absorption, by our tests."], "values": {"r²SCAN_gap_without_the_coupling_eV": 3.21, "r²SCAN_gap_with_the_coupling_eV": 3.21, "valence_top_at": "near k = (0.5, 0.41, 0)", "conduction_bottom_at": "Γ", "valence_spin_splitting_meV": 0, "valence_spin_splitting_coefficient_α_eV_Å": "under 0.05", "conduction_spin_splitting_meV": 0, "conduction_spin_splitting_coefficient_α_eV_Å": 0.07}, "measured": ["Measured: band gap 3.9 eV (layered perovskite).", "Measured: band gap 4.0 eV (layered perovskite)."], "structure": {"cell": {"a": 3.961, "b": 26.88, "c": 5.736}, "sites": [["Sr", "4a", 0, 0.0515, 0], ["Sr", "4a", 0, 0.2078, 0.4339], ["Nb", "4a", 0, 0.3383, 0.4677], ["Nb", "4a", 0, 0.4419, 0.9989], ["O", "4a", 0, 0.0486, 0.5265], ["O", "4a", 0, 0.1508, 0.0029], ["O", "4a", 0, 0.2855, 0.6798], ["O", "4a", 0, 0.3001, 0.2056], ["O", "4a", 0, 0.3895, 0.7947], ["O", "4a", 0, 0.4073, 0.3027], ["O", "4a", 0, 0.4924, 0.752]], "relaxed_in": "r²SCAN", "starting_structure": "a measured one from the Crystallography Open Database"}, "ground_state": {"method": "r²SCAN", "program": "dft", "energy_above_hull_meV_per_atom": 0, "magnetic_order": "none"}, "notes_on_the_results": {"notes": ["Without the coupling, neither edge is a threefold level that lies clear of the other bands, so no split-off energy is given.", "Spins at the valence edge: the band's two branches lie within 1 meV of each other. Near the zone-boundary point k = (0.5, 0.5, 0) they have no splitting that is linear in k, or one with a coefficient under 0.05 eV Å.", "Spins at the conduction edge: the band's two branches lie within 1 meV of each other. Near Γ they part by 2αk, with a linear coefficient α of 0.07 eV Å along [1 0 0] and next to nothing across it. The spins keep mostly to one axis, along [0 1 0]. Their component along it makes up 99% of their squared length, with each direction of k weighted by its splitting squared."]}, "run_times": {"this_property": ["r²SCAN+SOC single point with band energies (22 atoms, 40 k-points, with a search for the band edges): 15 min on 16 vCPUs (AMD EPYC)."]}}